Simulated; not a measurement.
{"formula": "Mg3Ni5O8", "space_group": "R-3m", "property": "lattice thermal conductivity", "of": {"temperature_K": 600}, "method": {"name": "the phonons' Boltzmann equation with three-phonon, four-phonon and isotope scattering but none by spins, and wave-like tunnelling between branches, on forces from r²SCAN+U", "program": "The DFT code, phono3py 4.13 and FourPhonon 1.3, with our own scripts for the force constants", "known_error": "In our test of r²SCAN near 300 K on 44 crystals that are bonded in three dimensions, it lay typically 13% above single crystals' measured values and 50% above polycrystals', and one in ten was off by a factor of 2. None of those was a metal or a magnet, or held hydrogen."}, "notes": ["The crystal is taken as perfectly ordered, and any mixing of its elements on one kind of site, as in a solid solution, would usually lower the conductivity, and greatly if their masses differ widely.", "The conductivity is a mean over directions, for the perfect lattice as it is at 0 K, whether or not that survives to this temperature.", "The force constants were fitted to the forces in 84 randomly displaced supercells, with Born charges found by perturbation theory with PBEsol+U, on the crystal as relaxed in that, with a U of 6.2 eV on Ni.", "The forces are those of the ferrimagnetic state that was calculated, at 0 K. Heat that the spins carry is left out, and so is their scattering of phonons. That scattering would lower the lattice's part, above all where the spins are disordered. In our test at 300 K, MnF₂, MnO and MnTe, and NiO and Fe₂O₃ with a U, came out at 0.7 to 1.4 times their measured conductivities, but Cr₂O₃ at 3.4 times.", "The strongest bonds set the cubic forces' share, which says little of a loosely held atom.", "The carriers' medians are weighted by the heat that each mode carries, and that of the free path needn't be the product of the other two. These medians follow whichever modes still carry the heat, so more scattering can raise them.", "Branches are counted from the lowest at each wavevector.", "The phonons' mesh has 441 wavevectors, and a listed mode's share of the heat is that of all its equivalent wavevectors together. The modes nearest Γ also stand for the longer waves that the mesh misses, so their shares, and those of the lowest frequencies, depend on the mesh.", "Tunnelling between branches is in the conductivity, and is left out of the shares of the heat and of the medians.", "The grains' walls are taken to scatter every phonon. The values by axis within one grain have the bulk crystal's tunnelling.", "This cell is nearly made up of copies of a smaller one, whose branches it folds together, so tunnelling's share isn't settled. In our test, on structures that a learned potential relaxed and with its forces, practically pure MgO, Si and AlN in cells of 16 to 64 atoms got 11 to 25% less conductivity than in their own cells, and up to 22% of it counted as tunnelling, against under 1%.", "An element's sites are numbered in the order in which the structure lists them.", "The heat capacity and the diffusivity too are the vibrations' alone.", "Wavevectors q are in the reciprocal axes of the conventional cell.", "The remaining notes are on the crystal's structure and ground state.", "In our tests on oxides of divalent Mn or Ni, the gap in r²SCAN with a U was mostly too narrow, by up to 1.8 eV.", "r²SCAN+U can choose the wrong magnetic order, or give one to a crystal that really has none."], "values": {"conductivity_W_per_m_K": 9.9, "conductivity_by_axis_W_per_m_K": {"a": 9.9, "b": 9.9, "c": 9.8}, "isotopically_pure_conductivity_W_per_m_K": 10, "conductivity_in_100_nm_grains_W_per_m_K": 6.7, "conductivity_by_axis_within_one_100_nm_grain_W_per_m_K": {"a": 7.2, "b": 7.2, "c": 6.0}, "frequency_below_which_heat_is_carried_in_100_nm_grains_cm-1": {"50%": 122, "90%": 320}, "percent_of_heat_by_the_lowest_three_branches_in_100_nm_grains": 71, "lattice_thermal_diffusivity_mm2_per_s": 2.3, "isochoric_heat_capacity_MJ_per_m3_K": 4.2, "heat_carriers": {"median_free_path_nm": 33, "median_speed_km_per_s": 4.3, "median_lifetime_ps": 8.2, "percent_of_heat_capacity_that_carries_half_the_heat": 0.61}, "frequency_below_which_heat_is_carried_cm-1": {"50%": 92, "90%": 281}, "percent_of_heat_by_frequency_cm-1": {"0 to 50": 4, "50 to 100": 49, "100 to 150": 24, "150 to 200": 8, "200 to 250": 4, "250 to 300": 4, "300 to 350": 3, "350 to 400": 2, "over 400": 3}, "percent_of_heat_by_branch": {"1": 36, "2": 21, "3": 24, "4": 1, "5": 1, "6": 1, "7 to 48": 16}, "modes_that_carry_the_most_heat": [{"branch": 2, "at": "q = (0, 1/7, 1/3)", "equivalent_wavevectors": 6, "frequency_cm-1": 54, "speed_km_per_s": 4.3, "lifetime_ps": 62, "percent_of_heat": 7.9}, {"branch": 1, "at": "q = (0, 1/7, 1/3)", "equivalent_wavevectors": 6, "frequency_cm-1": 54, "speed_km_per_s": 4.3, "lifetime_ps": 56, "percent_of_heat": 7.0}, {"branch": 3, "at": "q = (1/7, 0, 0)", "equivalent_wavevectors": 6, "frequency_cm-1": 72, "speed_km_per_s": 7.6, "lifetime_ps": 12, "percent_of_heat": 5.6}, {"branch": 3, "at": "q = (0, 0, 1/3)", "equivalent_wavevectors": 2, "frequency_cm-1": 59, "speed_km_per_s": 7.6, "lifetime_ps": 40, "percent_of_heat": 5.5}, {"branch": 1, "at": "q = (1/7, 1/7, 0)", "equivalent_wavevectors": 6, "frequency_cm-1": 72, "speed_km_per_s": 4.4, "lifetime_ps": 30, "percent_of_heat": 3.4}, {"branch": 3, "at": "q = (1/7, 0, 1/3)", "equivalent_wavevectors": 6, "frequency_cm-1": 93, "speed_km_per_s": 7.4, "lifetime_ps": 9.3, "percent_of_heat": 3.4}, {"branch": 1, "at": "q = (1/7, 0, 2/3)", "equivalent_wavevectors": 6, "frequency_cm-1": 80, "speed_km_per_s": 4.3, "lifetime_ps": 26, "percent_of_heat": 2.6}, {"branch": 1, "at": "q = (1/7, 0, 0)", "equivalent_wavevectors": 6, "frequency_cm-1": 42, "speed_km_per_s": 4.5, "lifetime_ps": 13, "percent_of_heat": 2.2}], "heat_capacity_weighted_anharmonic_linewidth_percent_of_frequency": 3.0, "cubic_forces_at_classical_thermal_displacements_percent_of_harmonic": 22, "four_phonon_percent_of_heat_carrying_phonons_scattering": 9, "tunnelling_percent_of_conductivity": null}, "structure": {"cell": {"a": 5.945, "c": 14.472}, "sites": [["Mg", "9d", 0.5, 0, 0.5], ["Ni", "3a", 0, 0, 0], ["Ni", "3b", 0, 0, 0.5], ["Ni", "9e", 0.5, 0, 0], ["O", "6c", 0, 0, 0.2488], ["O", "18h", 0.1662, 0.8338, 0.0838]], "relaxed_in": "r²SCAN+U (U = 2.4 eV on Ni)", "starting_structure": "a calculated one from the Alexandria database"}, "ground_state": {"method": "r²SCAN+U", "program": "dft", "energy_above_hull_meV_per_atom": 9, "magnetic_order": "ferrimagnetic"}, "notes_on_the_results": {"notes": ["The conductivity would be 11% higher without four-phonon scattering, and unchanged in the relaxation-time approximation.", "Our own correction for the longest sound waves, which phono3py's mesh samples poorly, gives 13% of the conductivity.", "Tunnelling isn't calculated again for the mean values without four-phonon scattering, with one isotope of each element and in grains, but is held at 0.99 W/(m K).", "By the fitted force constants, the lowest optical mode at Γ is 192 cm⁻¹, moving the atoms mostly perpendicular to c, with 93% of its kinetic energy on Ni (55% on Ni3 and 19% on Ni1); and the lowest mode of the waves that double the cell, at q = (0, 0, 3/2), is 136 cm⁻¹, moving the atoms mostly perpendicular to c, with 86% of its kinetic energy on Ni (67% on Ni3 and 20% on Ni1) and 14% on O (10% on O2).", "A separate calculation of its harmonic spectrum, by frozen waves, found no imaginary mode at its own wavevectors."]}, "run_times": {"this_property": ["Drawing of randomly displaced supercells: 2 s on 4 vCPUs (Intel Xeon).", "r²SCAN+U single point, 84 runs (spin-polarised): from 11 s (64 atoms, 4 k-points) to 64 s (80 atoms, 2×2×2 k-mesh) on 16 vCPUs, summing to 35 min.", "r²SCAN+U single point, 4 runs (48 atoms, 4 k-points, spin-polarised): 24 to 30 s each on 4 vCPUs (AMD EPYC), summing to 1.8 min.", "PBEsol+U single point, 2 runs (16 atoms, spin-polarised): 9 s (4×4×4 k-mesh) and 21 s (7×7×7 k-mesh) on 4 vCPUs (AMD EPYC).", "PBEsol+U relaxation (16 atoms, 4×4×4 k-mesh, spin-polarised, 5 steps): 19 s on 4 vCPUs (AMD EPYC).", "PBEsol+U single point with band energies (16 atoms, 7×7×7 k-mesh, bands at 63 k-points, spin-polarised): 16 s on 16 vCPUs (AMD EPYC).", "PBEsol+U single point with band energies, 2 runs (16 atoms, 7×7×7 k-mesh, spin-polarised): 36 s (bands at 29 k-points) and 37 s (bands at 15 k-points) on 4 vCPUs (AMD EPYC).", "PBEsol+U DFPT permittivity and Born charges with their ground state (16 atoms, 4×4×4 k-mesh, 6×6×6 k-mesh for the field's response in a reduced basis, spin-polarised): 1.7 min on 16 vCPUs (AMD EPYC).", "phono3py and FourPhonon, phonon Boltzmann transport with three-phonon scattering and randomly sampled four-phonon processes, after a fit of force constants to given forces (16 atoms, 441 three-phonon q-points): 2.9 min on 16 vCPUs (AMD EPYC).", "Together these used 11 vCPU-hours."]}}